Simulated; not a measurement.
{"formula": "NaBiZnTe3", "space_group": "P2_1/m", "property": "relaxed structure and formation energy", "method": {"name": "r²SCAN+rVV10", "program": "dft"}, "notes": ["A learned potential took the relaxation's first steps, and DFT finished it. No distortion of lower symmetry was looked for, except any that an order of spins or orbitals brings, so the crystal may be unstable against one.", "The values with spin–orbit coupling rest on a further run, with no atom moved. All the others leave it out. In our tests on four compounds of Pb, formation energies lay 0.12 eV per atom below measured enthalpies on average without the coupling, and 0.03 below with it.", "The hull is built from a list of measured and predicted phases of these elements, in the same method. Most of those were relaxed by a learned potential and then loosely by DFT, which in a few left the potential's cell as it was.", "Without spin–orbit coupling, which lowers free atoms of Tl, Pb, Bi and Po, the cohesive energy is too high.", "A label such as Te1 counts that element's sites, in the structure's order.", "The formation energy is relative to bcc Na, rhombohedral Bi, hcp Zn and trigonal Te.", "Our list of phases has no other structure of this formula, so none was compared.", "Without spin–orbit coupling, the gap in r²SCAN+rVV10 of a compound of Pb, Bi or Po can be far wider than the real one, as it is in PbTe and Bi₂Te₃.", "With spin–orbit coupling a gap in r²SCAN+rVV10 is usually too narrow, so it needn't be nearer the real one than the gap without."], "values": {"formation_energy_eV_per_atom": -0.542, "energy_above_hull_meV_per_atom": 64, "cohesive_energy_eV_per_atom": 2.69, "band_gap_eV": 1.62, "gap_is_direct": false, "least_direct_gap_eV": 1.88, "density_g_per_cm3": 5.89, "volume_Å3_per_atom": 31.96, "magnetic_order": "none", "formation_energy_with_spin_orbit_eV_per_atom": -0.498, "band_gap_with_spin_orbit_eV": 0.89, "least_direct_gap_with_spin_orbit_eV": 0.97, "dimensions_of_bonding": 3, "is_polar": false, "nearest_neighbours_Å": {"Zn–Te": 2.64, "Bi–Te": 3.0, "Na–Te": 3.23}, "neighbours": {"Na": "7 Te at 3.23 to 3.65 Å", "Bi": "6 Te at 3.00 to 3.34 Å [BiTe₆ octahedron, uneven bonds]", "Zn": "4 Te (1 at 2.64, 2 at 2.71 and 1 at 2.74 Å) and 2 Zn at 3.07 Å [ZnTe₄ tetrahedron, angles 104 to 112°]", "Te1": "1 Zn at 2.64 Å, 2 Bi at 3.10 Å and 3 Na (2 at 3.30 and 1 at 3.65 Å)", "Te2": "3 Bi (1 at 3.00 and 2 at 3.15 Å) and 2 Na at 3.23 Å", "Te3": "3 Zn (2 at 2.71 and 1 at 2.74 Å), 1 Bi at 3.34 Å and 2 Na at 3.52 Å"}, "shortest_distances_of_other_pairs_Å": {"Bi–Zn": 3.78, "Na–Zn": 3.89}, "lowest_mixture_of_other_formulas": [{"formula": "NaBiTe2", "space_group": "R-3m", "share_of_atoms": 0.667, "formation_energy_eV_per_atom": -0.643, "structure_is_from": "the Materials Project"}, {"formula": "ZnTe", "space_group": "F-43m", "share_of_atoms": 0.333, "formation_energy_eV_per_atom": -0.534, "structure_is_from": "the Materials Project"}], "energy_above_that_mixture_meV_per_atom": 64}, "structure": {"cell": {"a": 9.073, "b": 4.338, "c": 9.978, "beta": 102.43}, "sites": [["Na", "2e", 0.1887, 0.25, 0.2374], ["Bi", "2e", 0.6679, 0.25, 0.1384], ["Zn", "2e", 0.0811, 0.25, 0.5973], ["Te", "2e", 0.0879, 0.25, 0.8627], ["Te", "2e", 0.5744, 0.25, 0.8316], ["Te", "2e", 0.7786, 0.25, 0.4797]], "relaxed_in": "r²SCAN+rVV10", "before_relaxation": {"source": "a calculated one from the Alexandria database", "space_group": "P2_1/m", "cell": {"a": 9.31, "b": 4.391, "c": 10.097, "beta": 102.66}, "sites": [["Na", "2e", 0.1852, 0.25, 0.2269], ["Bi", "2e", 0.6663, 0.25, 0.141], ["Zn", "2e", 0.0819, 0.25, 0.5967], ["Te", "2e", 0.0941, 0.25, 0.8636], ["Te", "2e", 0.5725, 0.25, 0.8342], ["Te", "2e", 0.7824, 0.25, 0.4818]]}}, "notes_on_the_results": {"notes": ["Through its 7 Te, Na shares faces with 2 Na, edges with 2 Na, 4 Bi and 3 Zn, and corners with 6 Bi and 3 Zn. Through its 6 Te, Bi shares edges with 4 Na, 4 Bi and 2 Zn, and corners with 6 Na and 1 Zn. Through its 4 Te, Zn shares edges with 3 Na, 2 Bi and 2 Zn, and corners with 3 Na, 1 Bi and 2 Zn (Zn–Te–Zn 106°).", "No moments survive from a start with parallel spins.", "The band gap is indirect, from a point near k = (0.16, 0.13, 0.34) to a point near k = (0.33, 0, 0). At their nearest, the two edges' k-points lie 0.29 Å⁻¹ apart. The least direct gap lies at a point near k = (0.33, 0, 0.03). Here k is in the reciprocal axes of the conventional cell."], "on_the_method": {"known_error": "On compounds with a large volume per atom in our tests, it missed measured formation enthalpies by 0.06 eV per atom and volumes by 1.7% on average. Its competing phases and elements may have used any of our builds. Put on one zero, their energies agreed within 0.13 meV per atom in nine of ten, but about one magnetic run in fifty ended in another state."}}, "run_times": {"relaxation_and_ground_state": ["The learned potential PET-MAD, first guess at the structure, which DFT may not use (12 atoms): 13 s on 4 vCPUs (AMD EPYC).", "r²SCAN+rVV10 single point, 2 runs (12 atoms): 15 s (18 k-points) and 39 s (24 k-points, spin-polarised) on 4 vCPUs (Intel Xeon).", "r²SCAN+rVV10 single point (12 atoms, 100 k-points): 16 s on 16 vCPUs (Intel Xeon).", "r²SCAN+rVV10 relaxation (12 atoms, 24 k-points, 8 steps): 13 s on 16 vCPUs (Intel Xeon).", "r²SCAN+rVV10 single point with band energies, 3 runs (12 atoms, 24 k-points): from 9 s (bands at 26 k-points) to 17 s (bands at 86 k-points) on 16 vCPUs (Intel Xeon), summing to 41 s.", "r²SCAN+rVV10 single point with band energies (12 atoms, 24 k-points, bands at 15 k-points): 17 s on 4 vCPUs (Intel Xeon).", "r²SCAN+rVV10+SOC single point with band energies, 2 runs (12 atoms, 18 k-points): 17 s (bands at 15 k-points) and 32 s (with a search for the band edges over many further k-points) on 16 vCPUs (Intel Xeon).", "Together these used 37 vCPU-minutes."]}}